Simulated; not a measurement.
{"formula": "Pu2Cl2F3", "space_group": "C2/m", "property": "magnetic ground state among collinear orders", "method": {"name": "r²SCAN", "program": "dft", "known_error": "On compounds of Ce, Yb and the actinides in our tests, it told rightly whether a magnet has a net moment or is an antiferromagnet in 29 of 41, and gave moments to 30 of 43 that have no magnetic order."}, "notes": ["The moments are spins alone, and a site's is that within a sphere whose radius is about 0.4 of its atom's shortest bond.", "The values with spin–orbit coupling rest on a further run, with no atom moved and the spins started along c. All the others leave it out. A small change in an actinide's spin doesn't show that the coupling matters little.", "A partly filled 5f shell has several states in r²SCAN, and a calculation can end in one that is up to 0.1 eV per atom above the lowest, with another gap and another ranking of the magnetic orders.", "The moments on plutonium are the spins alone, without the orbital moment, which opposes the spin and is usually as large or larger. The real moments on plutonium, and their order, may be quite different, or they may vanish. With five 5f electrons plutonium's real moment is about 1 μB at most, and with six it is zero, so a larger spin here doesn't mean a larger real moment.", "r²SCAN puts the filled 5f levels of plutonium too high and the empty ones too low, so the real gap may be much wider than r²SCAN's, as it was by 1.5 to 2 eV in our tests of three dioxides."], "caution": "Some of these results are doubtful; see the notes after them.", "values": {"magnetic_order": "antiferromagnetic", "kind_of_order_is_decided_in_this_method": true, "net_moment_μB_per_formula_unit": 0.0, "site_moments_μB": {"Pu": [4.78, -4.78]}, "with_spin_orbit": {"sizes_of_spin_moments_μB": {"Pu": 4.62}}, "without_it_on_the_same_k_points": {"sizes_of_spin_moments_μB": {"Pu": 4.78}}, "list_of_orders": [{"order": "the ground state's order (spins opposed in all of the Pu–Pu pairs at 3.92 Å, half at 4.06 Å, half at 4.84 Å, all at 5.18 Å, half at 5.52 Å, none at 5.85 Å and none at 6.64 Å)", "energy_meV_per_magnetic_atom": -2.9}, {"order": "spins opposed in all of the Pu–Pu pairs at 3.92 Å, half at 4.06 Å, half at 4.84 Å, all at 5.18 Å, half at 5.52 Å, none at 5.85 Å and all at 6.64 Å", "energy_meV_per_magnetic_atom": -2.8}, {"order": "spins opposed in all of the Pu–Pu pairs at 3.92 Å, half at 4.06 Å, half at 4.84 Å, all at 5.18 Å, half at 5.52 Å, all at 5.85 Å and all at 6.64 Å", "energy_meV_per_magnetic_atom": -2.8}, {"order": "spins opposed in all of the Pu–Pu pairs at 3.92 Å, half at 4.06 Å, half at 4.84 Å, all at 5.18 Å, half at 5.52 Å, all at 5.85 Å and none at 6.64 Å", "energy_meV_per_magnetic_atom": -2.8}, {"order": "parallel spins", "energy_meV_per_magnetic_atom": 0}]}, "structure": {"cell": {"a": 10.324, "b": 3.914, "c": 7.009, "beta": 114.3}, "sites": [["Pu", "4i", 0.3501, 0, 0.7758], ["Cl", "4i", 0.3622, 0, 0.2074], ["F", "2a", 0, 0, 0], ["F", "4i", 0.1578, 0, 0.431]], "relaxed_in": "r²SCAN", "starting_structure": "a calculated one from the Alexandria database"}, "ground_state": {"method": "r²SCAN", "program": "dft", "energy_above_hull_meV_per_atom": 16}, "notes_on_the_results": {"notes": ["By their coarse meshes of k-points, the list's energies can be several meV off.", "Spins are parallel out to 3.38 Å, and opposed in all of the Pu–Pu pairs at 3.91 Å and in half at 4.06 Å. The spins form (010) layers 2.0 Å apart, two up and two down. The pairs that F bridges at over 140° are Pu–F–Pu at 5.17 Å (180°), all opposed.", "This is the lowest state found from 15 collinear starts. The list's distances and energies, per Pu, are from rougher runs with fewer k-points, on the structure relaxed from parallel spins. With the two compared states relaxed and with the full k-points, this state lies 3.1 meV per Pu below parallel spins. The list leaves out further states, from +1.6 up.", "The ground state's band edges weren't searched for again with spin–orbit coupling, so its gap with that may be too wide."]}}